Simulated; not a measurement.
{"formula": "TlPuGe2Br8", "space_group": "P-1", "property": "band gap", "method": {"name": "HSE06, without phonons or spin–orbit coupling", "program": "dft", "known_error": "We have no test on such magnets, and in our tests on four magnetic dioxides of actinides HSE06 missed the measured gap by 0.3 eV on average."}, "notes": ["The least direct gap is taken within one spin.", "Spin–orbit coupling, which is left out, splits a partly filled f shell, and may change this gap markedly.", "Coordinates of k are in the reciprocal axes of the conventional cell.", "The remaining notes are on the crystal's structure and ground state.", "A partly filled 5f shell has several states in r²SCAN, and a calculation can end in one that is up to 0.1 eV per atom above the lowest, with another gap and another ranking of the magnetic orders.", "r²SCAN puts the filled 5f levels of plutonium too high and the empty ones too low, so the real gap may be much wider than r²SCAN's, as it was by 1.5 to 2 eV in our tests of three dioxides.", "r²SCAN+rVV10 can choose the wrong magnetic order, or give one to a crystal that really has none."], "caution": "The crystal's structure or ground state is in some doubt; see the notes after the results.", "structure": {"cell": {"a": 6.458, "b": 7.041, "c": 9.073, "alpha": 84.11, "beta": 86.08, "gamma": 88.69}, "sites": [["Tl", "1a", 0, 0, 0], ["Pu", "1b", 0, 0, 0.5], ["Ge", "2i", 0.4789, 0.4815, 0.2484], ["Br", "2i", 0.258, 0.8361, 0.2759], ["Br", "2i", 0.2477, 0.3438, 0.4801], ["Br", "2i", 0.2693, 0.8482, 0.7227], ["Br", "2i", 0.2537, 0.3795, 0.0635]], "relaxed_in": "r²SCAN+rVV10", "starting_structure": "a calculated one from the Alexandria database"}, "values": {"band_gap_eV": 2.7, "gap_type": "indirect", "valence_top_at": "zone-boundary point k = (0, 0, 0.5)", "conduction_bottom_at": "zone-boundary point k = (0.5, 0.5, 0.5)", "least_direct_gap_eV": 2.78, "least_direct_gap_at": "zone-boundary point k = (0, 0, 0.5)", "band_gap_with_spin_orbit_eV": null}, "ground_state": {"method": "r²SCAN+rVV10", "program": "dft", "energy_above_hull_meV_per_atom": 72, "band_gap_eV": 1.05, "band_gap_with_spin_orbit_eV": 0.92, "magnetic_order": "ferromagnetic", "kind_of_order_is_decided_in_this_method": false}, "notes_on_the_results": {"notes": ["Both edges belong to the majority spin.", "HSE06 with spin–orbit coupling isn't set up here for magnets. The change that the coupling makes in r²SCAN+rVV10 would leave a gap of 2.57 eV, but what it does to this partly filled shell there needn't hold in HSE06.", "The remaining notes are on the crystal's structure and ground state.", "The ground state's moments on plutonium are the spins alone, without the orbital moments that spin–orbit coupling brings. The real moments on plutonium, and their order, may be quite different, or they may vanish.", "The magnetic order is undecided, since the lowest states are too close to rank with confidence."]}, "run_times": {"this_property": ["HSE06 single point with band energies, 2 runs (12 atoms, 18 k-points, bands at 8 k-points, spin-polarised): 9.9 to 15 min each on 16 vCPUs (Intel Xeon).", "PBEsol+U single point, 2 runs (12 atoms, 8 k-points, spin-polarised): 14 to 69 s each on 4 vCPUs (Intel Xeon).", "PBEsol+U search for the lowest filling of the orbitals (12 atoms, 8 k-points, spin-polarised, light settings): 1.9 min on 4 vCPUs (Intel Xeon).", "Together these used 6.8 vCPU-hours."]}}